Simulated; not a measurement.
{"material": "amorphous Ti₅₇La₃₁Al₁₂ oxide", "nominal_atomic_percent": {"Al": 4.31, "La": 11.13, "O": 64.09, "Ti": 20.47}, "how_its_cells_were_made": "The learned potential PET-MAD-S 1.6 cooled 6 melts of about 101 atoms (starting temperature 3600 to 4100 K) at 79 to 91 K/ps, with its pressure corrected to DFT's, to 45% of their starting temperature, and then to 300 K in a few ps. VASP, in r²SCAN+rVV10 without spin, then relaxed each glass's atoms and volume at 0 K. Springs kept the hot anions from pairing. So fast a quench leaves more disorder than a real glass has, and the composition may really crystallise or unmix.", "cells": 6, "density": {"method": "The volume that VASP's r²SCAN+rVV10 gave after the learned potential's quench.", "known_error": "It was 4% from the measured density (root mean square) in 45 oxide glasses and dense films.", "g_per_cm3": 4.75}, "thermal_conductivity": {"method": "Calculated by the harmonic theory of Allen and Feldman, in r²SCAN+rVV10 without spin, by our plane-wave PAW DFT code. That relaxed each cell's atoms again at its volume, to 0.003 eV/Å, and found its force constants by perturbation theory, at 500 eV and Γ. They were interpolated to 4×4×4 wavevectors, with the long-ranged forces of the Born charges. A mode's diffusivity sums its couplings to the others by the heat flux, and we gave that sum's delta function a Gaussian's standard deviation of 1.1 to 1.2 meV, which is four spacings of the lower half of the modes. The modes have Bose–Einstein statistics, and the structure is frozen at every temperature. Anharmonicity, the long free paths of sound waves, any electrons' heat and a film's interfaces are left out.", "known_error": "It usually reads low, and it failed its check on films. For about 55 bulk oxide glasses at room temperature, it gave a median 0.8 of the measured value, and 0.65 to 1.1 for eight in ten. About a quarter of those were measured as diffusivities, which we multiplied by our own heat capacities. For 19 oxide and nitride films the median was 0.8 too, but that range was 0.5 to 1.6, and it predicted the changes between one laboratory's films no better than assuming none. In–Zn and In–Ga–Zn oxides read 0.45 to 0.75, and no oxide of Hf or Zr could be checked. Other temperatures are nearly unchecked, and the cold values can be much lower still, as Si₃N₄'s was at 100 K.", "numerical_tests": "In tests on three to fourteen oxide cells each, other k-points, a higher cutoff or HSE06 moved the value at 300 K by under 2%. Twice the atoms moved Al₂O₃'s by 2%, and SiO₂'s by −1 ± 8%. VASP's force constants, with our own sum, agreed within 3% in two cells.", "cautions": ["Some of these results are doubtful; see the notes after them."], "at_300_k_w_per_m_k": 0.912, "its_standard_error_over_the_cells": 0.01, "by_cell_at_300_k_w_per_m_k": {"1": 0.908, "2": 0.852, "3": 0.961, "4": 0.912, "5": 0.909, "6": 0.926}, "thermal_diffusivity_at_300_k_mm2_per_s": 0.378, "by_temperature_w_per_m_k": {"100 K": 0.424, "150 K": 0.608, "200 K": 0.744, "250 K": 0.842, "300 K": 0.912, "400 K": 1.0, "500 K": 1.05, "600 K": 1.08}, "notes_on_the_results": {"cautions": ["In cell 3, some interpolated modes away from Γ are imaginary, and are left out."]}}, "minimum_thermal_conductivity": {"method": "Cahill and Pohl's formula, for comparison, with the speeds of sound from Voigt's averages of VASP's r²SCAN+rVV10 elastic constants. For those a learned potential proposed how the ions follow a strain.", "known_error": "For about 75 oxides and nitrides, the value at 300 K was a median 1.0 times the measured one, and 0.7 to 1.6 for eight in ten. Such cells' Young's moduli average about a fifth under the measured ones, so the speeds are probably a tenth low.", "longitudinal_and_transverse_speeds_km_per_s": [5.62, 2.85], "at_300_k_w_per_m_k": 1.0, "at_high_temperature_w_per_m_k": 1.1}, "thermodynamics": {"method": "Our harmonic sums over the same r²SCAN+rVV10 modes of our DFT code, at constant volume.", "known_error": "They weren't checked against measurements. They leave out anharmonicity, expansion, the glass transition and the configurational entropy.", "heat_capacity_j_per_g_k": {"100 K": 0.204, "150 K": 0.313, "200 K": 0.397, "250 K": 0.461, "300 K": 0.508, "400 K": 0.568, "500 K": 0.602, "600 K": 0.623}, "vibrational_entropy_at_300_k_j_per_k_and_mole_of_atoms": 19.3, "zero_point_energy_mev_per_atom": 70.0}, "vibrations": {"method": "Our sums over the same harmonic r²SCAN+rVV10 modes and Allen–Feldman diffusivities of our DFT code, with the cells pooled. A participation ratio is 1 where all atoms share a mode's energy equally.", "known_error": "They weren't checked against measurements. In four cells of various glasses, VASP's wavenumbers agreed within about 5 cm⁻¹ (root mean square). So small a cell describes the lowest band poorly, and overstates a localised mode's participation ratio.", "columns": ["per cent of the modes", "their mean diffusivity in mm²/s", "per cent of the conductivity at 300 K", "their mean participation ratio at Γ", "per cent of the infrared intensity at Γ, by the Born charges of every cell"], "by_wavenumber_per_cm": {"0 to 50": [1.6, 0.928, 5.2, 0.14, 0.1], "50 to 100": [7.0, 0.493, 12.1, 0.17, 1.3], "100 to 150": [8.4, 0.419, 12.2, 0.29, 3.1], "150 to 200": [8.3, 0.397, 11.1, 0.45, 4.5], "200 to 250": [8.7, 0.368, 10.3, 0.46, 6.3], "250 to 300": [8.9, 0.373, 10.1, 0.46, 7.4], "300 to 350": [8.2, 0.366, 8.7, 0.45, 8.5], "350 to 400": [7.7, 0.349, 7.3, 0.43, 9.6], "400 to 450": [6.9, 0.323, 5.7, 0.4, 8.9], "450 to 500": [6.0, 0.302, 4.3, 0.36, 9.0], "500 to 550": [5.2, 0.289, 3.2, 0.31, 7.5], "550 to 600": [4.7, 0.296, 2.7, 0.31, 9.1], "600 to 650": [4.1, 0.294, 2.1, 0.3, 8.4], "650 to 700": [3.2, 0.314, 1.6, 0.28, 5.6], "700 to 750": [3.2, 0.283, 1.3, 0.26, 4.0], "750 to 800": [3.4, 0.275, 1.2, 0.23, 3.8], "800 to 850": [2.6, 0.236, 0.7, 0.18, 1.6], "850 to 900": [1.4, 0.158, 0.2, 0.1, 0.8], "900 to 950": [0.2, 0.034, 0.0, 0.04, 0.3], "950 to 1000": [0.1, 0.105, 0.0, 0.02, 0.2]}}, "dielectric_response": {"method": "Perturbation theory in r²SCAN+rVV10 by our DFT code, on a shifted 2×2×2 mesh, with the ions' part from the harmonic modes at Γ. One soft mode can dominate that part in a cell, so these are medians over every cell.", "known_error": "These weren't themselves checked against measurements. In 356 oxide cells both constants were a median 2% above those of a method in VASP, whose static constant erred by about 25% against measured oxides. That one was 1.6 to 1.8 times too high for five of nine films with much La or Zr, and only 0.4 to 0.6 of the four highest measured constants, those of Nb₂O₅, SrTa₂O₆, LaLuO₃ and a bismuth borate.", "electronic_dielectric_constant": 4.63, "static_dielectric_constant": 24.8, "mean_born_charges_e": {"Al": 3.05, "La": 4.38, "O": -2.49, "Ti": 4.77}}, "run_times": ["r²SCAN+rVV10 relaxation, perturbation theory with a field and Allen–Feldman sums in our DFT code, 6 runs (98 to 103 atoms): 387 to 758 s each on 16 vCPUs (AMD EPYC)."]}